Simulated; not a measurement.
{"material": "amorphous Al₁O₁.₀₉N₀.₂₇ on monolayer WS₂", "family": "amorphous insulators on monolayer channels", "design": {"channel": "WS2", "host": "Al", "guest": null, "share": 0.4, "nitrogen": 0.2}, "what": "one periodic stack of amorphous Al₁O₁.₀₉N₀.₂₇ and monolayer WS₂, with two interfaces", "formula": "Al59W12H8N17O67S24", "method": "A stack is periodic, with one perfect trigonal prismatic sheet of 12 formula units between the two faces of a film of the insulator. The film was melted and quenched alone by the learned potential PET-MAD, with every mass set to 25 u, and four hydrogens on each face, which extra anions balance (two H₂O in an oxide). Restraints kept it within 21 Å, the anions apart, and each hydrogen on an anion near its face. That potential, with D3's dispersion, laid the sheet on the film and set the stack's height. Then r²SCAN+rVV10 relaxed its atoms for up to about eight steps at Γ, and r²SCAN at one other k-point lined up the sheet and the film's middle by the potentials at their atoms. The insulator's edges are medians over 6 cells of the glass alone, which PET-MAD quenched and r²SCAN relaxed. They are from PBE0 with 1/ε∞ of exact exchange, in one snapshot of PET-MAD's zero-point and 300 K vibrations. The sheet is cut from the 2H crystal, as r²SCAN+rVV10 relaxes that. Its edges are the free sheet's in HSE06, each moved as spin–orbit coupling moves r²SCAN's. The code is our DFT code, but for the crystal, the spin–orbit shifts and the glass's ε∞, which are VASP's.", "check_against_measurements": {"summary": "This method failed its check, against 20 barriers for holes by photoemission on MoS₂ and WS₂ of one or more layers. A change of insulator was 1.31 eV off (root mean square), where 0.5 was allowed and predicting no change gives 1.28. The values were 1.0 eV off, and the worst, one each of TiO₂ and ZnO, 2.5 eV. Three changes of channel on silica were 0.95 eV off, against 0.57. Six conduction edges by internal photoemission were from 0.4 eV too low to 1.4 eV too high. These figures are from before hydrogen was tethered to the anions in the melt. The channel's gap, which the barrier for electrons subtracts, is unchecked, as are the density, the permittivity and the bonds.", "properties": {}}, "caveats": ["The barriers rest on the dipoles of the film's faces, which the potential and the assumed amount of hydrogen set, and the standard errors leave that out. The potential feels no long-range field, and nothing keeps a film unpolarised. So a stack's barriers are for the film's middle, between faces whose own can differ by 2 eV. An insulator that is grown on a sheet may meet it quite differently, and its screening of the sheet's gap isn't included.", "A stack has a gap if r²SCAN gives it over 0.3 eV at its one k-point. The others are averaged in, and the mean is unsound if they are the majority.", "By our own rule, a cell is partly crystallised if its cations' strongest Bragg peak is over half a perfect crystal's. Glassy ones have 0.15 to 0.4 of it, and some lie between.", "The hybrid's gaps of these glasses can miss those of real films by about 2 eV either way. Silica's is 9.9 eV against a measured 8.9 (Afanas'ev and Stesmans, 2000).", "The quick quench leaves defects in some films, such as molecules of water, or silicon with under four anions."], "against_photoemission": "This very pair wasn't compared. In the check's Al₂O₃ on monolayer WS₂, the barrier for holes is 0.32 eV above one group's measured value. Nitrogen moves the valence edge, and this design may miss by another amount.", "this_stack": {"electron_barrier_ev": 1.516, "hole_barrier_ev": 2.316, "r2scan_gap_at_one_k_point_ev": 2.178}, "mean_of_all_stacks": {"electron_barrier_ev": 1.687, "hole_barrier_ev": 2.151, "percent_with_a_gap": 100.0}, "partly_crystallised": false, "strongest_bragg_peak_of_the_cations": 0.211, "closest_pair_across_without_hydrogen": {"atoms": "S–O", "angstrom": 3.04}, "hydrogens_on_no_anion": 0, "oxygens_with_two_or_more_hydrogens": 0, "quench_ps": 14.1, "structure_from_learned_potential": {"lattice_angstrom": [[10.97, 0.0, 0.0], [-5.485, 9.5, 0.0], [0.0, 0.0, 25.538]], "sites_fractional": [["W", 0.1641, 0.6488, 0.0529], ["S", 0.8309, 0.3156, 0.991], ["S", 0.83, 0.314, 0.1119], ["W", 0.3313, 0.982, 0.053], ["S", 0.9981, 0.6491, 0.9917], ["S", 0.9972, 0.6483, 0.1141], ["W", 0.1639, 0.1489, 0.0525], ["S", 0.8315, 0.8155, 0.9918], ["S", 0.8303, 0.8149, 0.114], ["W", 0.3303, 0.4818, 0.0523], ["S", 0.9971, 0.148, 0.9912], ["S", 0.9977, 0.1496, 0.1138], ["W", 0.4981, 0.8153, 0.0533], ["S", 0.1642, 0.4835, 0.9912], ["S", 0.1638, 0.4822, 0.1137], ["W", 0.4974, 0.3158, 0.0522], ["S", 0.1642, 0.9812, 0.992], ["S", 0.1645, 0.9823, 0.1138], ["W", 0.6637, 0.6483, 0.0525], ["S", 0.3302, 0.315, 0.991], ["S", 0.3309, 0.3158, 0.1135], ["W", 0.8309, 0.9821, 0.0529], ["S", 0.4974, 0.6495, 0.9913], ["S", 0.4966, 0.6475, 0.1138], ["W", 0.6637, 0.148, 0.0522], ["S", 0.3323, 0.8155, 0.9924], ["S", 0.3312, 0.8157, 0.1143], ["W", 0.8306, 0.4823, 0.0523], ["S", 0.4966, 0.1479, 0.9915], ["S", 0.4983, 0.1498, 0.1135], ["W", 0.9971, 0.8147, 0.053], ["S", 0.6644, 0.4824, 0.9911], ["S", 0.6639, 0.4818, 0.1136], ["W", 0.9981, 0.3153, 0.0521], ["S", 0.6638, 0.9809, 0.9914], ["S", 0.6642, 0.9832, 0.1143], ["O", 0.4324, 0.8979, 0.7131], ["Al", 0.4752, 0.0715, 0.6871], ["O", 0.3523, 0.5377, 0.2955], ["O", 0.1146, 0.2467, 0.4563], ["O", 0.6395, 0.6493, 0.45], ["N", 0.5012, 0.727, 0.395], ["N", 0.3791, 0.0488, 0.8374], ["O", 0.6408, 0.3576, 0.8019], ["O", 0.3742, 0.4829, 0.4884], ["O", 0.0954, 0.4751, 0.5986], ["O", 0.7247, 0.6156, 0.6191], ["O", 0.7775, 0.4925, 0.4051], ["O", 0.3356, 0.2394, 0.5039], ["O", 0.9309, 0.1646, 0.6351], ["Al", 0.9683, 0.5403, 0.7013], ["Al", 0.1728, 0.8802, 0.4099], ["N", 0.0884, 0.9955, 0.5123], ["N", 0.5346, 0.709, 0.7727], ["Al", 0.3142, 0.3297, 0.4447], ["O", 0.9089, 0.6627, 0.7098], ["Al", 0.3895, 0.6751, 0.8189], ["O", 0.3023, 0.9887, 0.6503], ["Al", 0.9539, 0.0573, 0.8021], ["Al", 0.6533, 0.6011, 0.5511], ["Al", 0.6252, 0.4821, 0.437], ["O", 0.1592, 0.661, 0.6936], ["Al", 0.0929, 0.3196, 0.6209], ["O", 0.8905, 0.087, 0.5336], ["O", 0.0449, 0.2762, 0.3379], ["O", 0.3987, 0.3676, 0.7893], ["N", 0.3156, 0.7411, 0.5921], ["N", 0.7841, 0.285, 0.5748], ["N", 0.9782, 0.9163, 0.6726], ["O", 0.4541, 0.1422, 0.3469], ["Al", 0.4062, 0.2936, 0.7276], ["Al", 0.0987, 0.3511, 0.406], ["Al", 0.9464, 0.4831, 0.579], ["Al", 0.4914, 0.1365, 0.4181], ["Al", 0.8603, 0.1545, 0.3273], ["O", 0.5372, 0.4714, 0.7097], ["Al", 0.2276, 0.0441, 0.8089], ["O", 0.8233, 0.7848, 0.3744], ["N", 0.0322, 0.7399, 0.592], ["Al", 0.3755, 0.6942, 0.2619], ["O", 0.5344, 0.9971, 0.4022], ["O", 0.4583, 0.167, 0.7395], ["Al", 0.3462, 0.3739, 0.545], ["Al", 0.4789, 0.3187, 0.3393], ["Al", 0.3063, 0.7785, 0.5219], ["N", 0.6196, 0.1796, 0.4732], ["O", 0.4597, 0.8275, 0.4877], ["Al", 0.6004, 0.0012, 0.4667], ["Al", 0.4874, 0.6714, 0.4735], ["N", 0.5717, 0.1008, 0.2481], ["Al", 0.1791, 0.0227, 0.6859], ["O", 0.2487, 0.7997, 0.3706], ["O", 0.2747, 0.7394, 0.7994], ["O", 0.9042, 0.4902, 0.5109], ["O", 0.1888, 0.6502, 0.4821], ["O", 0.3479, 0.5202, 0.8607], ["O", 0.7759, 0.9626, 0.8383], ["Al", 0.9434, 0.9543, 0.3514], ["O", 0.2094, 0.6695, 0.2611], ["Al", 0.5029, 0.7814, 0.5956], ["O", 0.7954, 0.2749, 0.3307], ["Al", 0.6968, 0.8154, 0.409], ["O", 0.1101, 0.9745, 0.3717], ["Al", 0.716, 0.7894, 0.8085], ["Al", 0.7584, 0.1256, 0.7326], ["Al", 0.2452, 0.3389, 0.8213], ["O", 0.5595, 0.7006, 0.5421], ["Al", 0.7186, 0.3035, 0.638], ["O", 0.2977, 0.2426, 0.3072], ["O", 0.6668, 0.1572, 0.6806], ["O", 0.2522, 0.2013, 0.6923], ["O", 0.8288, 0.015, 0.3705], ["Al", 0.6394, 0.0017, 0.8473], ["O", 0.2964, 0.9327, 0.5409], ["O", 0.5588, 0.2979, 0.642], ["O", 0.8913, 0.8755, 0.7825], ["O", 0.656, 0.1478, 0.8804], ["Al", 0.8851, 0.4447, 0.3607], ["Al", 0.247, 0.5995, 0.6457], ["O", 0.2409, 0.9388, 0.2854], ["O", 0.8684, 0.4787, 0.643], ["O", 0.7109, 0.9194, 0.4652], ["O", 0.5586, 0.5034, 0.3537], ["O", 0.4587, 0.8685, 0.3059], ["Al", 0.6056, 0.9564, 0.2484], ["O", 0.1734, 0.7925, 0.8902], ["O", 0.6149, 0.3647, 0.2883], ["Al", 0.1487, 0.7404, 0.3068], ["Al", 0.0629, 0.1449, 0.5157], ["N", 0.8658, 0.3903, 0.2319], ["O", 0.9283, 0.3854, 0.7311], ["Al", 0.4272, 0.8341, 0.3749], ["O", 0.5245, 0.7875, 0.2236], ["Al", 0.0657, 0.3464, 0.7364], ["Al", 0.9898, 0.8278, 0.5396], ["N", 0.969, 0.6223, 0.3303], ["O", 0.4515, 0.6882, 0.6588], ["O", 0.4799, 0.4647, 0.5881], ["Al", 0.7452, 0.8972, 0.5328], ["N", 0.1673, 0.9178, 0.75], ["Al", 0.5363, 0.8059, 0.7123], ["Al", 0.442, 0.5658, 0.3594], ["O", 0.7912, 0.0469, 0.2676], ["Al", 0.7195, 0.3322, 0.514], ["Al", 0.9012, 0.7244, 0.6424], ["Al", 0.8888, 0.6701, 0.3819], ["Al", 0.7986, 0.1259, 0.5832], ["Al", 0.4299, 0.0215, 0.2943], ["Al", 0.8966, 0.0279, 0.6837], ["O", 0.0115, 0.0166, 0.2893], ["O", 0.0156, 0.7306, 0.4362], ["Al", 0.2285, 0.3583, 0.3191], ["O", 0.1773, 0.4271, 0.788], ["N", 0.137, 0.1424, 0.8249], ["Al", 0.2549, 0.8076, 0.7395], ["Al", 0.5722, 0.4632, 0.6438], ["O", 0.1697, 0.2783, 0.5677], ["Al", 0.3264, 0.8702, 0.8535], ["N", 0.2829, 0.4155, 0.3872], ["O", 0.713, 0.9457, 0.7035], ["Al", 0.1809, 0.0532, 0.3066], ["O", 0.6857, 0.6225, 0.8219], ["Al", 0.9774, 0.8286, 0.7382], ["Al", 0.544, 0.1741, 0.8055], ["Al", 0.0228, 0.5743, 0.4598], ["O", 0.4776, 0.841, 0.8607], ["O", 0.6504, 0.4593, 0.508], ["N", 0.9401, 0.1494, 0.7428], ["Al", 0.229, 0.8477, 0.6034], ["O", 0.9992, 0.4391, 0.4117], ["N", 0.6589, 0.947, 0.5846], ["Al", 0.2711, 0.0555, 0.5054], ["O", 0.8124, 0.7752, 0.537], ["O", 0.1794, 0.4179, 0.6775], ["Al", 0.7073, 0.2751, 0.2658], ["Al", 0.5515, 0.5354, 0.7765], ["O", 0.3139, 0.0179, 0.4428], ["O", 0.6447, 0.0875, 0.7862], ["O", 0.4697, 0.3096, 0.417], ["H", 0.9463, 0.4777, 0.248], ["H", 0.8772, 0.3988, 0.1928], ["H", 0.6654, 0.4653, 0.2832], ["H", 0.8592, 0.0144, 0.2609], ["H", 0.1639, 0.8532, 0.915], ["H", 0.4042, 0.5376, 0.8918], ["H", 0.6937, 0.4191, 0.8294], ["H", 0.6084, 0.1418, 0.9128]]}, "structure_after_r2scan": {"lattice_angstrom": [[10.97, 0.0, 0.0], [-5.485, 9.5, 0.0], [0.0, 0.0, 25.538]], "sites_fractional": [["W", 0.141, 0.6099, 0.0534], ["S", 0.8083, 0.277, 0.9915], ["S", 0.8061, 0.2742, 0.1133], ["W", 0.3075, 0.9423, 0.0534], ["S", 0.9744, 0.6096, 0.9918], ["S", 0.9741, 0.6094, 0.1149], ["W", 0.1408, 0.11, 0.0532], ["S", 0.8077, 0.7761, 0.9918], ["S", 0.8073, 0.7764, 0.1148], ["W", 0.3075, 0.443, 0.0531], ["S", 0.9744, 0.1096, 0.9914], ["S", 0.9742, 0.1099, 0.1147], ["W", 0.4746, 0.7763, 0.0537], ["S", 0.1411, 0.4436, 0.9916], ["S", 0.1407, 0.4426, 0.1147], ["W", 0.4742, 0.2766, 0.053], ["S", 0.1406, 0.9431, 0.9924], ["S", 0.1408, 0.943, 0.1148], ["W", 0.641, 0.6094, 0.0533], ["S", 0.3074, 0.2766, 0.9916], ["S", 0.3077, 0.2765, 0.1146], ["W", 0.808, 0.9433, 0.0531], ["S", 0.4745, 0.6099, 0.9919], ["S", 0.4741, 0.609, 0.1148], ["W", 0.6403, 0.1092, 0.0525], ["S", 0.3088, 0.7758, 0.9924], ["S", 0.3078, 0.7762, 0.1152], ["W", 0.8076, 0.4432, 0.0531], ["S", 0.4727, 0.1091, 0.9917], ["S", 0.4743, 0.1097, 0.1144], ["W", 0.9738, 0.7757, 0.0534], ["S", 0.6411, 0.4431, 0.9915], ["S", 0.641, 0.4426, 0.1148], ["W", 0.9745, 0.2761, 0.0528], ["S", 0.6408, 0.9422, 0.9915], ["S", 0.6417, 0.9445, 0.1145], ["O", 0.437, 0.9035, 0.7148], ["Al", 0.4803, 0.0769, 0.6907], ["O", 0.3484, 0.5486, 0.2945], ["O", 0.1226, 0.2606, 0.4563], ["O", 0.6442, 0.6554, 0.4484], ["N", 0.5064, 0.7371, 0.3945], ["N", 0.3768, 0.0506, 0.8393], ["O", 0.6417, 0.3619, 0.806], ["O", 0.3803, 0.4951, 0.4884], ["O", 0.1055, 0.481, 0.5968], ["O", 0.7331, 0.6317, 0.6201], ["O", 0.7834, 0.5028, 0.4046], ["O", 0.3477, 0.2539, 0.5028], ["O", 0.9395, 0.1741, 0.6359], ["Al", 0.975, 0.553, 0.6997], ["Al", 0.1782, 0.8912, 0.4094], ["N", 0.0976, 0.0078, 0.5084], ["N", 0.5387, 0.7153, 0.7739], ["Al", 0.3236, 0.3445, 0.4438], ["O", 0.9136, 0.6731, 0.7091], ["Al", 0.3901, 0.6781, 0.8192], ["O", 0.313, 0.0017, 0.6523], ["Al", 0.9563, 0.0666, 0.8035], ["Al", 0.6621, 0.6136, 0.5522], ["Al", 0.6366, 0.4908, 0.4405], ["O", 0.1653, 0.6723, 0.6925], ["Al", 0.1039, 0.3271, 0.6217], ["O", 0.8977, 0.0958, 0.5336], ["O", 0.0501, 0.2875, 0.3374], ["O", 0.4031, 0.3745, 0.79], ["N", 0.3231, 0.7537, 0.592], ["N", 0.7871, 0.2876, 0.5754], ["N", 0.9851, 0.9292, 0.6746], ["O", 0.4639, 0.1575, 0.3455], ["Al", 0.4143, 0.3029, 0.7281], ["Al", 0.1057, 0.3622, 0.4054], ["Al", 0.9499, 0.4744, 0.578], ["Al", 0.4995, 0.1486, 0.4161], ["Al", 0.8656, 0.1651, 0.3264], ["O", 0.5449, 0.4826, 0.7114], ["Al", 0.2297, 0.0519, 0.81], ["O", 0.8293, 0.7956, 0.3731], ["N", 0.0459, 0.7684, 0.5936], ["Al", 0.3766, 0.7049, 0.2603], ["O", 0.5395, 0.0071, 0.4009], ["O", 0.4633, 0.1749, 0.7419], ["Al", 0.3545, 0.3855, 0.5447], ["Al", 0.4876, 0.3338, 0.3364], ["Al", 0.3152, 0.7938, 0.5218], ["N", 0.626, 0.1898, 0.4719], ["O", 0.4675, 0.8387, 0.4875], ["Al", 0.607, 0.0114, 0.465], ["Al", 0.4954, 0.6829, 0.4727], ["N", 0.579, 0.1099, 0.2469], ["Al", 0.1855, 0.0325, 0.6871], ["O", 0.2536, 0.8111, 0.3692], ["O", 0.2761, 0.7431, 0.7993], ["O", 0.9121, 0.4933, 0.511], ["O", 0.1948, 0.6683, 0.482], ["O", 0.3498, 0.5249, 0.8616], ["O", 0.7777, 0.9702, 0.84], ["Al", 0.949, 0.9657, 0.3507], ["O", 0.2136, 0.6867, 0.2576], ["Al", 0.5094, 0.7905, 0.5959], ["O", 0.7999, 0.2848, 0.3302], ["Al", 0.7027, 0.8245, 0.4077], ["O", 0.1155, 0.9847, 0.3704], ["Al", 0.7196, 0.7975, 0.8102], ["Al", 0.7591, 0.1298, 0.7341], ["Al", 0.2492, 0.3461, 0.8219], ["O", 0.5679, 0.7117, 0.5414], ["Al", 0.7244, 0.3127, 0.6389], ["O", 0.3021, 0.2533, 0.3058], ["O", 0.6706, 0.166, 0.6819], ["O", 0.2587, 0.2113, 0.6935], ["O", 0.8343, 0.0262, 0.3702], ["Al", 0.6374, 0.0039, 0.8478], ["O", 0.3105, 0.951, 0.5412], ["O", 0.5699, 0.316, 0.6429], ["O", 0.8937, 0.8845, 0.7831], ["O", 0.6468, 0.1495, 0.8799], ["Al", 0.8921, 0.4554, 0.3596], ["Al", 0.2531, 0.6101, 0.6452], ["O", 0.2478, 0.9521, 0.2847], ["O", 0.8792, 0.4883, 0.6406], ["O", 0.7165, 0.9272, 0.4645], ["O", 0.5612, 0.5171, 0.3446], ["O", 0.464, 0.8789, 0.3047], ["Al", 0.6096, 0.9636, 0.2482], ["O", 0.1709, 0.7823, 0.8901], ["O", 0.6236, 0.3748, 0.2854], ["Al", 0.1522, 0.7519, 0.3051], ["Al", 0.0702, 0.1556, 0.5147], ["N", 0.8781, 0.3928, 0.2307], ["O", 0.9365, 0.4016, 0.7313], ["Al", 0.4316, 0.844, 0.3737], ["O", 0.5272, 0.7956, 0.2225], ["Al", 0.0695, 0.3576, 0.7371], ["Al", 0.9999, 0.8451, 0.5395], ["N", 0.974, 0.6317, 0.329], ["O", 0.4564, 0.6959, 0.659], ["O", 0.4878, 0.4775, 0.5885], ["Al", 0.7506, 0.9055, 0.5326], ["N", 0.1715, 0.9255, 0.7508], ["Al", 0.5405, 0.8116, 0.7132], ["Al", 0.4473, 0.5773, 0.3571], ["O", 0.7956, 0.0545, 0.2674], ["Al", 0.7253, 0.3379, 0.5145], ["Al", 0.9111, 0.7433, 0.6423], ["Al", 0.8934, 0.6798, 0.3804], ["Al", 0.8062, 0.1315, 0.5843], ["Al", 0.4366, 0.0346, 0.293], ["Al", 0.9017, 0.0381, 0.6852], ["O", 0.0162, 0.0272, 0.2884], ["O", 0.02, 0.7401, 0.4349], ["Al", 0.2333, 0.369, 0.318], ["O", 0.1845, 0.4369, 0.788], ["N", 0.1395, 0.1503, 0.826], ["Al", 0.2584, 0.8145, 0.7401], ["Al", 0.5807, 0.4794, 0.6451], ["O", 0.1785, 0.2854, 0.5679], ["Al", 0.3244, 0.8711, 0.8544], ["N", 0.2894, 0.4266, 0.3861], ["O", 0.7169, 0.9531, 0.7051], ["Al", 0.1859, 0.0647, 0.3054], ["O", 0.689, 0.6315, 0.8248], ["Al", 0.9811, 0.8375, 0.7392], ["Al", 0.546, 0.1788, 0.8098], ["Al", 0.0288, 0.5854, 0.4596], ["O", 0.4766, 0.8435, 0.8617], ["O", 0.6615, 0.4704, 0.5104], ["N", 0.9426, 0.16, 0.7443], ["Al", 0.2403, 0.8648, 0.6036], ["O", 0.0073, 0.4517, 0.4112], ["N", 0.6681, 0.9537, 0.5862], ["Al", 0.282, 0.0696, 0.5039], ["O", 0.8208, 0.7862, 0.5363], ["O", 0.1845, 0.429, 0.6782], ["Al", 0.7149, 0.2844, 0.2641], ["Al", 0.557, 0.5426, 0.7789], ["O", 0.3219, 0.0311, 0.441], ["O", 0.6443, 0.0914, 0.7871], ["O", 0.4818, 0.3291, 0.4153], ["H", 0.9529, 0.4875, 0.2447], ["H", 0.8951, 0.3895, 0.1922], ["H", 0.6683, 0.475, 0.2793], ["H", 0.8645, 0.0233, 0.2605], ["H", 0.1474, 0.8352, 0.9139], ["H", 0.4079, 0.5424, 0.8923], ["H", 0.7025, 0.4238, 0.8327], ["H", 0.5928, 0.1397, 0.9109]]}, "definitions": "The barrier for holes is the channel's valence edge less the insulator's, and that for electrons is the insulator's conduction edge less the channel's. By our own rule, the glass's valence edge passes over one filled level for every 20 anions, which in oxides usually puts it 0.2 to 0.7 eV under the highest, and with nitrogen can put it further. Its conduction edge passes over up to as many empty levels that are spread over fewer than ten atoms.", "run_times": ["r²SCAN and HSE06 on the channel in our DFT code, 2 runs (3 to 12 atoms): 22 to 28 s each on 16 vCPUs (AMD EPYC, Intel Xeon).", "melt, quench and vibrations of the glass with PET-MAD, 6 runs (130 atoms): 1,934 to 3,005 s each on 4 vCPUs (AMD EPYC).", "r²SCAN relaxation of the glass in our DFT code, 6 runs (130 atoms): 76 to 394 s each on 16 vCPUs (AMD EPYC, Intel Xeon).", "levels of the glass in our DFT code, once with HSE06 and twice with dielectric-dependent PBE0, 6 runs (130 atoms): 138 to 437 s each on 16 vCPUs (AMD EPYC, Intel Xeon).", "melt and quench of the film with PET-MAD, 16 runs (151 atoms): 1,506 to 2,755 s each on 4 vCPUs (AMD EPYC, Intel Xeon).", "relaxation of the sheet on the film with PET-MAD and D3, 16 runs (187 atoms): 468 to 978 s each on 4 vCPUs (AMD EPYC, Intel Xeon).", "r²SCAN+rVV10 relaxation of the stack in our DFT code, 16 runs (187 atoms): 49 to 110 s each on 16 vCPUs (AMD EPYC, Intel Xeon)."]}